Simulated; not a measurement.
{"formula": "Sr2MgZn2", "space_group": "Immm", "property": "Bader charges", "method": {"name": "r²SCAN, with Bader's analysis of the density", "program": "our DFT code", "known_error": "In our tests on over 100 crystals, our DFT code's and VASP's mean charges of an element differed by 0.01 e in the median, and by about 0.3 e at most, in perchlorates, where our DFT code's match a calculation with all the electrons."}, "notes": ["A Bader charge is not an oxidation state: in a salt it's usually smaller, and in an alloy it also counts how the atoms share the space.", "Our own script averages the atoms' charges, and gives any maximum of the density on a bond between two like atoms of a non-metal or metalloid to those atoms.", "Electrons between the atoms, as in an electride, count as an atom's unless the density has a maximum there."], "caution": "The crystal's structure or ground state is in some doubt; see the notes after the results.", "structure": {"cell": {"a": 4.828, "b": 6.253, "c": 9.568}, "sites": [["Sr", "4i", 0, 0, 0.2923], ["Mg", "2b", 0, 0.5, 0.5], ["Zn", "4g", 0, 0.2916, 0]], "relaxed_in": "r²SCAN", "starting_structure": "a calculated one from the Alexandria database"}, "values": {"mean_charges_e": {"Sr": 1.24, "Mg": 0.53, "Zn": -1.5}, "mean_basin_volumes_Å3": {"Sr": 23.0, "Mg": 22.0, "Zn": 38.2}}, "ground_state": {"method": "r²SCAN", "program": "our DFT code", "energy_above_hull_meV_per_atom": 16, "magnetic_order": "none"}, "notes_on_the_results": {"notes": ["The remaining notes are on the crystal's structure and ground state.", "Another structure of this formula, one from Alexandria in space group C2/c, lies 7 meV per atom below the crystal."]}, "run_times": {"this_property": ["Our DFT code, r²SCAN single point with Bader charges (5 atoms, 675 k-points): 17 s on 4 vCPUs (AMD EPYC)."]}}